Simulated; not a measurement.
{"formula": "KY2CuS4", "space_group": "Cmcm", "property": "orbital make-up of the electronic states", "method": {"name": "r²SCAN, with Löwdin's projections of the states", "program": "our DFT code", "known_error": "In our tests on 61 crystals, our DFT code and VASP agreed within 0.05 eV on a centre and 1 point on a share nine times in ten, but another choice of orbitals often changes a share by 10 to 60% of itself, and typically moves a centre by 0.1 eV, or by 0.3 for an early metal's d and 0.7 for a metal's p."}, "notes": ["Our DFT code projects the states on free atoms' orbitals, made orthogonal by Löwdin's method, and our own script averages over energy, so counts and shares are approximate.", "A shell's centre is the mean energy of the middle 80% of its filled states, over all its element's atoms, and its marks are the means around their 10% and 90% points. Its count includes its share of the bonds, so a formally empty shell has one too.", "Energies are from the valence-band top, and states are counted down to −12 eV, or −17 for K 3p, Y 4d and S 3p. A shell may have gaps between its marks, so its centre is a mean and needn't be a level. Weight in a distant band can pull a mark far out, and the centre too.", "The shares of the highest filled and the lowest empty state are means over any states that are degenerate with them. Those within 0.3 eV can differ, since a flatter band nearby can outweigh that state.", "The rest of the states lies in shells that aren't named, such as most elements' outer s, or in no orbital, as between the atoms. Most metals' empty p shells aren't projected on, so their neighbours' counts and shares take in part of that weight.", "The d shell of Y is wide enough to take in part of the neighbours' states, so its weight in the filled states can be too high.", "The remaining notes are on the crystal's structure and ground state.", "r²SCAN puts Cu's and Ag's filled d levels too high, so such a compound's gap is typically 0.6 to 1.1 eV too narrow, and can close."], "structure": {"cell": {"a": 3.951, "b": 13.459, "c": 13.687}, "sites": [["K", "4c", 0, 0.1089, 0.25], ["Y", "8f", 0, 0.3655, 0.0627], ["Cu", "4c", 0, 0.8371, 0.25], ["S", "4a", 0, 0, 0], ["S", "4c", 0, 0.4304, 0.25], ["S", "8f", 0, 0.2631, 0.6117]], "relaxed_in": "r²SCAN", "starting_structure": "a measured one from the Crystallography Open Database"}, "values": {"filled_shells": {"K 3p": {"electrons_per_atom": 6.0, "centre_eV": -13.58, "lower_mark_eV": -13.8, "upper_mark_eV": -13.0}, "Y 4d": {"electrons_per_atom": 1.8, "centre_eV": null, "lower_mark_eV": null, "upper_mark_eV": -1.4}, "Cu 3d": {"electrons_per_atom": 9.7, "centre_eV": -1.84, "lower_mark_eV": -3.6, "upper_mark_eV": -0.6}, "S 3p": {"electrons_per_atom": 4.9, "centre_eV": -2.97, "lower_mark_eV": -4.4, "upper_mark_eV": -1.1}}, "shares_within_0.3_eV_of_the_valence_band_top_percent": {"S 3p": 48, "Cu 3d": 46, "Y 4d": 3, "the rest": 3}, "shares_within_0.3_eV_of_the_conduction_band_bottom_percent": {"Y 4d": 79, "S 3p": 11, "Cu 3d": 1, "the rest": 9}, "shares_of_the_highest_filled_state_percent": {"S 3p": 51, "Cu 3d": 45, "Y 4d": 2, "the rest": 2}, "shares_of_the_lowest_empty_state_percent": {"Y 4d": 78, "S 3p": 10, "Cu 3d": 3, "the rest": 9}}, "ground_state": {"method": "r²SCAN", "program": "our DFT code", "energy_above_hull_meV_per_atom": 0, "magnetic_order": "none"}, "notes_on_the_results": {"notes": ["Part of Y 4d lies far down, among the s bands, which pull its lower mark down to −12.2 eV, and can pull its centre too, which comes out at −4.06 eV, so neither is given as a value.", "The highest energy at which K 3p holds most of the states is −13.38 eV, with no empty range between that and the next filled states."]}, "run_times": {"this_property": ["Our DFT code, r²SCAN single point with density of states (16 atoms, 147 k-points, 900-point k-mesh for the density of states): 46 s on 16 vCPUs (AMD EPYC)."]}}